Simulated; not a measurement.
{"formula": "K4P21I", "space_group": "Cmcm", "property": "refractive index and optical absorption", "method": {"name": "r²SCAN+rVV10 by independent particles, moved to HSE06's gap, without excitons, local fields, phonons or spin–orbit coupling", "program": "dft", "known_error": "In our tests on 54 crystals with direct gaps over 1.2 eV, it missed the refractive index measured below the gap by 3% on average, while Abbe numbers were about a quarter too high, and absorption near the edge was often only half the measured."}, "notes": ["If p, d or f levels of I form a band edge, spin–orbit coupling mixes them, which can brighten a weak or forbidden transition, though not one that parity forbids, and can shrink the spread between polarisations.", "The onsets share the error of HSE06's gap. In our tests on 150 semiconductors to which it gave 1 to 4 eV, HSE06 missed the measured gap by 0.3 eV on average, and was up to about 1 eV too narrow in ionic ones.", "Coordinates of k are in the reciprocal axes of the conventional cell.", "The remaining notes are on the crystal's structure and ground state.", "The gap in r²SCAN+rVV10 is typically 20 to 30% too narrow, by our tests."], "caution": "Some of these results are doubtful; see the notes after them.", "structure": {"cell": {"a": 21.839, "b": 12.762, "c": 9.739}, "sites": [["K", "8e", 0.1209, 0, 0], ["K", "8g", 0.0866, 0.3347, 0.25], ["P", "4c", 0, 0.5352, 0.25], ["P", "8f", 0, 0.3543, 0.5843], ["P", "8g", 0.1749, 0.5495, 0.25], ["P", "8g", 0.2193, 0.2261, 0.25], ["P", "8g", 0.227, 0.0582, 0.25], ["P", "16h", 0.0745, 0.2423, 0.6337], ["P", "16h", 0.1509, 0.3433, 0.5743], ["P", "16h", 0.2208, 0.2172, 0.583], ["I", "4c", 0, 0.0939, 0.25]], "relaxed_in": "r²SCAN+rVV10", "starting_structure": "a measured one from the Crystallography Open Database"}, "values": {"refractive_index_at_long_wavelengths": 2.51, "electronic_permittivity": 6.3, "refractive_index_at_589_nm": 2.73, "refractive_index_at_589_nm_by_polarisation": {"along a": 2.89, "along b": 2.61, "along c": 2.69}, "birefringence_at_long_wavelengths": 0.224, "birefringence_at_589_nm": 0.279, "abbe_number": null, "onset_of_direct_absorption_at_1_per_μm_eV": 2.44, "onset_above_band_gap_eV": 0.65, "onset_of_direct_absorption_at_10_per_μm_eV": 3.22, "direct_absorption_at_589_nm_per_μm": 0.13, "efficiency_of_an_ideal_solar_cell_0.5_μm_thick_by_direct_absorption_percent": 12.1}, "ground_state": {"method": "r²SCAN+rVV10", "program": "dft", "energy_above_hull_meV_per_atom": 0, "magnetic_order": "none"}, "notes_on_the_results": {"notes": ["Every transition is moved up by 0.53 eV, which makes the least direct gap 1.93 eV, as in HSE06. The band gap in HSE06 is 1.79 eV, and without phonons nothing is absorbed between the two.", "The transition across r²SCAN+rVV10's least direct gap, at a point near k = (0.67, 0.17, 0), is forbidden or nearly so: its Kane energy 2|p|²/m is under 0.01 eV. The first transition at that point whose mean Kane energy is 1 eV or more lies 1.61 eV higher.", "Direct absorption that is under 1 per μm, but can still matter in a thick piece, begins at the least direct gap of 1.93 eV.", "Some polarisation reaches 1 per μm at 2.32 eV, and at 2.54 eV all of them do, a spread of 0.23 eV. By axis, it is first reached at 2.54 eV along a, 2.43 eV along b and 2.32 eV along c.", "Up to 9 eV, the mean ε₂, smoothed by 0.1 eV, has a peak of 11 at 5.6 eV.", "Light of 589 nm lies above the direct gap, so the index there is the real part of a complex one, which we haven't tested and which can change fast with the wavelength. The mean index rises by 0.2116 from 656 to 486 nm, for an Abbe number of 8.2, which doesn't count, since the crystal absorbs at or near those wavelengths.", "Sunlight (AM1.5G) offers 19.9 mA/cm² above the band gap of 1.79 eV, of which a film 500 nm thick on a mirror, with no reflection at its front, absorbs 8.9 by direct transitions. With only the radiative loss of a perfect absorber with that gap, a film's efficiency would be 12.1%."]}, "run_times": {"this_property": ["HSE06 single point with band energies (52 atoms, 4 k-points, bands at 4 k-points): 37 s on 32 vCPUs (AMD EPYC).", "r²SCAN+rVV10 single point with independent-particle optics (52 atoms, 16 k-points, 8-point k-mesh for the optics, 401 bands, k·p interpolation between the k-points): 74 s on 16 vCPUs (AMD EPYC).", "r²SCAN+rVV10 single point with independent-particle optics (52 atoms, 16 k-points, 1 k-point for the optics, 77 empty bands): 51 s on 16 vCPUs (AMD EPYC).", "Together these used 53 vCPU-minutes."]}}